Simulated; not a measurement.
{"series": "the reactions of one O vacancy (at O134, a vacancy of O) in a stack of amorphous Al₂O₃ on monolayer MoS₂, by the reagent", "what_changes": "the reagent", "about": "These values are gathered from the members' own records, and the series may have further members that aren't given here. A pair of members is compared in the methods that have both. The methods disagree on it if two put it in opposite orders, each by more than any stated margin, and it's otherwise too close to tell if one is within that margin. Signs are counted likewise. A percentage is null where the mean size is within the margin. Agreement between methods doesn't show that they're right.", "quantities": [{"quantity": "the barrier from the start, in eV", "methods_and_checks": ["Plane-wave PAW DFT, with waves that fade out about a cutoff of 510 eV and end at 561, the one k-point (¼, ¼, ¼) and 0.01 eV of Gaussian smearing. A learned potential proposed each route, and r²SCAN and HSE06 each relaxed its ends and its elastic band, unless a member's note says otherwise. The other hybrids are single points on HSE06's path, and the other functionals on r²SCAN's. Each member has its own lowest route, so the partner atoms can differ, as well as what the series changes. A route has a start and an end. Each is this route's own local minimum, with the reactants or the products side by side, and their lowest form can lie well under it. In this stack r²SCAN has rVV10 and HSE06 has D3(BJ), and the others have no dispersion. Against 10 measured activation energies of H₂'s reaction with dangling bonds and of the H's loss, with zero-point terms, HSE06 was 0.35 eV off on average (16% of their size). That missed our marks, but beat predicting no change between like cases. The others' mean misses were: HISS 0.36 eV (17%), r²SCAN 0.39 eV (18%). At the Si and Ge of a channel, its barriers counted from H₂ in the gas were on average 0.33 eV too low (21%), and its energies to free an H atom 0.48 eV too high (18%). Some of the measured barriers count from H₂ dissolved in the oxide, which could move that first error by 0.1 eV (6%) either way. Those are all in Si, SiGe, SiC or SiO₂, and no other material's, passivant's or step's energy was checked. On amorphous Al₂O₃ on monolayer MoS₂: The disorder of so small a cell leaves a built-in field of about 0.4 V/nm in the film, in HSE06, which shifts its levels with depth."], "members": [{"member": "H that leaves", "note": "The step is H in the O vacancy → the vacancy + H on a nearby anion, in a cell of charge +1. In HSE06 an atom over 5 Å away moves by over 0.4 Å between the ends, so the energies may include a change in the stack itself. The two paths differ in whether Al49–O129, Al82–O137, Al99–O135, Al82–H211, Al64–O137 and Al108–O135 change, so some of the functionals' spread may come from that.", "HSE06": 2.71, "HISS": 2.99, "r²SCAN": 2.56}, {"member": "a proton that strips its H", "note": "The step is H in the O vacancy + H on a nearby anion → the vacancy + H₂, in a cell of charge +2. In HSE06 and r²SCAN an atom over 5 Å away moves by over 0.4 Å between the ends, so the energies may include a change in the stack itself. In r²SCAN another route's end, with the products placed otherwise, lies 0.79 eV under this one's, so the barrier from there is that much higher.", "HSE06": 1.52, "HISS": 1.61, "r²SCAN": 1.43}], "agreement": {"margin": 0.05, "all methods": {"on_each_member's_sign": {"agree": 2, "disagree": 0}, "on_each_pair's_order": {"agree": 1, "disagree": 0}}, "HISS against HSE06": {"on_each_member's_sign": {"agree": 2, "disagree": 0}, "on_each_pair's_order": {"agree": 1, "disagree": 0}, "mean_difference": 0.185, "mean_absolute_difference_as_percent_of_the_mean_size": 8.7, "mean_absolute_difference_in_changes_between_members_as_percent_of_their_mean_size": 16.0}, "r²SCAN against HSE06": {"on_each_member's_sign": {"agree": 2, "disagree": 0}, "on_each_pair's_order": {"agree": 1, "disagree": 0}, "mean_difference": -0.12, "mean_absolute_difference_as_percent_of_the_mean_size": 5.7, "mean_absolute_difference_in_changes_between_members_as_percent_of_their_mean_size": 5.0}}}, {"quantity": "the reverse barrier, in eV", "methods_and_checks": ["Plane-wave PAW DFT, with waves that fade out about a cutoff of 510 eV and end at 561, the one k-point (¼, ¼, ¼) and 0.01 eV of Gaussian smearing. A learned potential proposed each route, and r²SCAN and HSE06 each relaxed its ends and its elastic band, unless a member's note says otherwise. The other hybrids are single points on HSE06's path, and the other functionals on r²SCAN's. Each member has its own lowest route, so the partner atoms can differ, as well as what the series changes. A route has a start and an end. Each is this route's own local minimum, with the reactants or the products side by side, and their lowest form can lie well under it. In this stack r²SCAN has rVV10 and HSE06 has D3(BJ), and the others have no dispersion. Against 10 measured activation energies of H₂'s reaction with dangling bonds and of the H's loss, with zero-point terms, HSE06 was 0.35 eV off on average (16% of their size). That missed our marks, but beat predicting no change between like cases. The others' mean misses were: HISS 0.36 eV (17%), r²SCAN 0.39 eV (18%). At the Si and Ge of a channel, its barriers counted from H₂ in the gas were on average 0.33 eV too low (21%), and its energies to free an H atom 0.48 eV too high (18%). Some of the measured barriers count from H₂ dissolved in the oxide, which could move that first error by 0.1 eV (6%) either way. Those are all in Si, SiGe, SiC or SiO₂, and no other material's, passivant's or step's energy was checked. On amorphous Al₂O₃ on monolayer MoS₂: The disorder of so small a cell leaves a built-in field of about 0.4 V/nm in the film, in HSE06, which shifts its levels with depth."], "members": [{"member": "H that leaves", "note": "The step is H in the O vacancy → the vacancy + H on a nearby anion, in a cell of charge +1. In HSE06 an atom over 5 Å away moves by over 0.4 Å between the ends, so the energies may include a change in the stack itself. The two paths differ in whether Al49–O129, Al82–O137, Al99–O135, Al82–H211, Al64–O137 and Al108–O135 change, so some of the functionals' spread may come from that.", "HSE06": 1.43, "HISS": 1.55, "r²SCAN": 1.29}, {"member": "a proton that strips its H", "note": "The step is H in the O vacancy + H on a nearby anion → the vacancy + H₂, in a cell of charge +2. In HSE06 and r²SCAN an atom over 5 Å away moves by over 0.4 Å between the ends, so the energies may include a change in the stack itself. In r²SCAN another route's end, with the products placed otherwise, lies 0.79 eV under this one's, so the barrier from there is that much higher.", "HSE06": 0.69, "HISS": 0.79, "r²SCAN": 0.69}], "agreement": {"margin": 0.05, "all methods": {"on_each_member's_sign": {"agree": 2, "disagree": 0}, "on_each_pair's_order": {"agree": 1, "disagree": 0}}, "HISS against HSE06": {"on_each_member's_sign": {"agree": 2, "disagree": 0}, "on_each_pair's_order": {"agree": 1, "disagree": 0}, "mean_difference": 0.11, "mean_absolute_difference_as_percent_of_the_mean_size": 10.4, "mean_absolute_difference_in_changes_between_members_as_percent_of_their_mean_size": 2.7}, "r²SCAN against HSE06": {"on_each_member's_sign": {"agree": 2, "disagree": 0}, "on_each_pair's_order": {"agree": 1, "disagree": 0}, "mean_difference": -0.07, "mean_absolute_difference_as_percent_of_the_mean_size": 6.6, "mean_absolute_difference_in_changes_between_members_as_percent_of_their_mean_size": 18.9}}}, {"quantity": "the reaction energy, in eV", "methods_and_checks": ["Plane-wave PAW DFT, with waves that fade out about a cutoff of 510 eV and end at 561, the one k-point (¼, ¼, ¼) and 0.01 eV of Gaussian smearing. A learned potential proposed each route, and r²SCAN and HSE06 each relaxed its ends and its elastic band, unless a member's note says otherwise. The other hybrids are single points on HSE06's path, and the other functionals on r²SCAN's. Each member has its own lowest route, so the partner atoms can differ, as well as what the series changes. A route has a start and an end. Each is this route's own local minimum, with the reactants or the products side by side, and their lowest form can lie well under it. In this stack r²SCAN has rVV10 and HSE06 has D3(BJ), and the others have no dispersion. Against 10 measured activation energies of H₂'s reaction with dangling bonds and of the H's loss, with zero-point terms, HSE06 was 0.35 eV off on average (16% of their size). That missed our marks, but beat predicting no change between like cases. The others' mean misses were: HISS 0.36 eV (17%), r²SCAN 0.39 eV (18%). At the Si and Ge of a channel, its barriers counted from H₂ in the gas were on average 0.33 eV too low (21%), and its energies to free an H atom 0.48 eV too high (18%). Some of the measured barriers count from H₂ dissolved in the oxide, which could move that first error by 0.1 eV (6%) either way. Those are all in Si, SiGe, SiC or SiO₂, and no other material's, passivant's or step's energy was checked. On amorphous Al₂O₃ on monolayer MoS₂: The disorder of so small a cell leaves a built-in field of about 0.4 V/nm in the film, in HSE06, which shifts its levels with depth."], "members": [{"member": "H that leaves", "note": "The step is H in the O vacancy → the vacancy + H on a nearby anion, in a cell of charge +1. In HSE06 an atom over 5 Å away moves by over 0.4 Å between the ends, so the energies may include a change in the stack itself. The two paths differ in whether Al49–O129, Al82–O137, Al99–O135, Al82–H211, Al64–O137 and Al108–O135 change, so some of the functionals' spread may come from that.", "HSE06": 1.27, "HISS": 1.44, "r²SCAN": 1.27}, {"member": "a proton that strips its H", "note": "The step is H in the O vacancy + H on a nearby anion → the vacancy + H₂, in a cell of charge +2. In HSE06 and r²SCAN an atom over 5 Å away moves by over 0.4 Å between the ends, so the energies may include a change in the stack itself. In r²SCAN another route's end, with the products placed otherwise, lies 0.79 eV under this one's, so the barrier from there is that much higher.", "HSE06": 0.83, "HISS": 0.82, "r²SCAN": 0.74}], "agreement": {"margin": 0.05, "all methods": {"on_each_member's_sign": {"agree": 2, "disagree": 0}, "on_each_pair's_order": {"agree": 1, "disagree": 0}}, "HISS against HSE06": {"on_each_member's_sign": {"agree": 2, "disagree": 0}, "on_each_pair's_order": {"agree": 1, "disagree": 0}, "mean_difference": 0.08, "mean_absolute_difference_as_percent_of_the_mean_size": 8.6, "mean_absolute_difference_in_changes_between_members_as_percent_of_their_mean_size": 40.9}, "r²SCAN against HSE06": {"on_each_member's_sign": {"agree": 2, "disagree": 0}, "on_each_pair's_order": {"agree": 1, "disagree": 0}, "mean_difference": -0.045, "mean_absolute_difference_as_percent_of_the_mean_size": 4.3, "mean_absolute_difference_in_changes_between_members_as_percent_of_their_mean_size": 20.5}}}]}